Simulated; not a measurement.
{"title": "H* + H* → H₂(g), with both atoms from the first of two neighbouring top atoms that aren't dimerised (SiH–H and GeH–H) on H-covered Si(001)-2×1", "sort": "recombinative desorption", "process": "epitaxy on Si from the vapour, or its doping, pretreatment or contamination", "equation": "H* + H* → H₂(g)", "surface": "H-covered Si(001)-2×1: rows of dimers, of which one in eight is opened into two units like those of the dihydride. Each dangling bond bears H. The site is two neighbouring top atoms that aren't dimerised (Si and Ge), which each bear H. Each also has an outer H. In this step both atoms leave the first. A later move of H from the second, which would give a monohydride dimer, wasn't sought. In the equation, * marks a group on the surface.", "series": [{"series": "recombinative desorption, as the site changes (reaction: H* + H* → H₂(g); crystal: Si; face: (001)-2×1; cover of the other sites: H; site's atoms: Si and Ge)", "what_changes": "the site", "here": "with both atoms from the first of two neighbouring top atoms that aren't dimerised (SiH–H and GeH–H)"}, {"series": "recombinative desorption, as the site's atoms change (reaction: H* + H* → H₂(g); crystal: Si; face: (001)-2×1; cover of the other sites: H; site: two neighbouring top atoms that aren't dimerised, of which only the first reacts)", "what_changes": "the site's atoms", "here": "with both atoms from the first of two neighbouring top atoms that aren't dimerised (SiH–H and GeH–H)"}, {"series": "recombinative desorption, as the reaction changes (crystal: Si; face: (001)-2×1; cover of the other sites: H; site: two neighbouring top atoms that aren't dimerised, of which only the first reacts; site's atoms: Si and Ge)", "what_changes": "the reaction", "here": "H* + H* → H₂(g), with both atoms from the first of two neighbouring top atoms that aren't dimerised (SiH–H and GeH–H)"}], "method": {"slab": "The slab has 7 atomic layers, and was built at the bulk's r²SCAN+rVV10 lattice constants. Its lowest two layers are held, as is the underside's ending of H. The top's reconstruction and cover were chosen, and weren't tested against others. For this record DFT relaxed all but the 64 held atoms of the slab's 162 (GeSi₁₁₁H₅₀), in a periodic cell of 15.37 by 15.37 Å at 90° (2.36 nm²) that is 27.5 Å high.", "dft": "Plane-wave PAW DFT in our DFT code, with a cutoff of 510 eV (around which the plane waves fade out), the single k-point (0.25, 0.25), Gaussian smearing of 0.02 eV and a dipole correction. Each gas is one molecule in a box, at the same cutoff. Structures were converged on r²SCAN+rVV10's own forces, to 0.03 eV/Å unless a doubt says otherwise, by our optimiser, in which a learned potential only chooses the next point. Each energy is then a single point with a search for lower electronic states, magnetic ones included. The values in HSE06-D3(BJ), rev-vdW-DF2, RPBE and ωB97M-V are such single points on r²SCAN+rVV10's structures, and not those methods' own minima or saddles. RPBE has no dispersion term, so can put a state that dispersion binds, as it does a large adsorbed molecule, far too high.", "search": "Paths were searched with the potential PET-MAD (PET-MAD-S 1.6, learned from r²SCAN without spin), with D3(BJ) added. From 1 choice of reacting atoms it relaxed 101 poses with the bonds half made, tried to climb from 7 of them to saddles, and drove the bonds from 10 other starts, and found 17 paths, repeats included. 2 of the lowest paths were then tried in DFT. The record gives one that runs downhill from the gas if there is one, and otherwise the lowest, preferring those without side reactions. Each saddle has a negative curvature in DFT, and was followed down on both sides. A lower path, or another reaction altogether, may exist.", "clusters": "A value “on a cluster” is the slab's in ωB97M-V, plus the named method's less ωB97M-V's on H12GeSi3, which is cut from each structure around the reacting atoms, with H on its 8 cut bonds. A gas is its own cluster. Those runs are our DFT code's, all-electron and scalar-relativistic, with the functionals in x2c-TZVPPall with added diffuse functions, and with no counterpoise correction. CCSD(T) is on restricted Hartree–Fock orbitals, with a frozen core and frozen natural orbitals, in x2c-TZVPPall, and MP2 adds the step to x2c-QZVPPall with diffuse functions, without extrapolating. Whatever the cluster leaves out, such as most of a molecule's binding by dispersion, stays the hybrid's. As a test of the cut, the change from r²SCAN+rVV10 to ωB97M-V in the barrier differs by 0.00 eV between cluster and slab, or 0% of that value.", "zero_point_terms": "They are harmonic, from the vibrations of 6 atoms at and around the reacting bonds, with all the others held. Each is for r²SCAN+rVV10's own states, and needn't suit a method whose value is between others.", "warnings": "The optimiser's points go through the program's interface for dynamics, which can warn of a trajectory's energy whenever the search jumps to an unrelated structure. A real change of electronic state at a given structure shows against its single point, and is then listed as a doubt."}, "known_errors": ["This sort of step missed our check against measurements. Against 6 measured barriers to the desorption of H₂ from Si, Ge and diamond, and of HCl and HBr from Ge, with zero-point terms added and the lowest of our mechanisms for each, r²SCAN+rVV10 was off by 0.33 eV on average (15% of their mean size), and too high in 4. On the same structures the error was 0.34 eV (15%) in HSE06-D3(BJ), 0.43 eV (19%) in rev-vdW-DF2, 0.49 eV (21%) in RPBE. Of 8 differences over 0.3 eV between those cases, r²SCAN+rVV10 had the right sign in 8, and was off by 0.63 eV (39%) on average. Most of the references rest on desorption peaks with an assumed prefactor, and are uncertain by about 15%. The largest misses, on diamond, are each for one mechanism. ", "In 94 random steps of this kind, a second search with two to four times the tries found a path more than 0.1 eV lower, or one with no barrier, in 6, where barriers averaged 1.0 eV. Six slower ones hadn't ended, and neither search can find a mechanism that wasn't among its routes.", "On our structures, mostly of non-metals, VASP's single points repeated 133 of r²SCAN+rVV10's barriers to 0.008 eV on average (1% of their mean size), and 159 reaction energies to 0.012 eV (1%). A finer k-mesh moved such values by under 0.01 eV on average (under 1%), and by 0.17 eV at most.", "Energies are electronic ones, extrapolated to no smearing, with no zero-point, thermal or entropy terms and no spin–orbit coupling. They hold for this slab and coverage, and the slab's size wasn't varied for this case."], "doubts": ["Some of these results are doubtful; see the notes after them."], "reacting_bonds": {"site_and_mechanism": "both atoms leave one Si atom", "bonds_to_form": ["H145–H161"], "bonds_to_break": ["Si11–H145", "Si11–H161"]}, "outcome": "Two saddles were found on the path.", "values": [{"quantity": "barrier", "definition": "The energy of saddle 1 less that of the surface before the step. It's the path's largest rise from a minimum to a later saddle.", "eV": {"r²SCAN+rVV10": 1.96, "CCSD(T) on a cluster": 2.12, "HSE06-D3(BJ)": 1.98, "rev-vdW-DF2": 1.85, "RPBE": 1.89, "ωB97M-V": 2.05}, "agreement": "The slab's 4 methods with dispersion span 0.20 eV, or 10% of r²SCAN+rVV10's value.", "zero_point_term_to_add_eV": {"r²SCAN+rVV10": -0.11}}, {"quantity": "reverse barrier", "definition": "The energy of saddle 1 less that of the path's end. It's the largest such rise on the way back from the path's end.", "eV": {"r²SCAN+rVV10": 0.12, "CCSD(T) on a cluster": 0.03, "HSE06-D3(BJ)": 0.21, "rev-vdW-DF2": 0.22, "RPBE": 0.22, "ωB97M-V": 0.03}, "agreement": "The slab's 4 methods with dispersion span 0.19 eV, or 158% of r²SCAN+rVV10's value.", "zero_point_term_to_add_eV": {"r²SCAN+rVV10": -0.02}}, {"quantity": "reaction energy", "definition": "The energy of the products apart less that of the surface before the step. It's negative where the step releases energy. The surface after was relaxed from this path's end, and may not be in its lowest form.", "eV": {"r²SCAN+rVV10": 1.62, "CCSD(T) on a cluster": 1.84, "HSE06-D3(BJ)": 1.63, "rev-vdW-DF2": 1.38, "RPBE": 1.2, "ωB97M-V": 1.82}, "agreement": "The slab's 4 methods with dispersion agree on the sign, and span 0.44 eV, or 27% of r²SCAN+rVV10's value. RPBE, without dispersion, has the same sign as r²SCAN+rVV10.", "zero_point_term_to_add_eV": {"r²SCAN+rVV10": -0.19}}, {"quantity": "reaction energy before anything leaves", "definition": "The energy of the path's end less that of the surface before the step.", "eV": {"r²SCAN+rVV10": 1.84, "CCSD(T) on a cluster": 2.09, "HSE06-D3(BJ)": 1.77, "rev-vdW-DF2": 1.63, "RPBE": 1.67, "ωB97M-V": 2.02}, "agreement": "The slab's 4 methods with dispersion agree on the sign, and span 0.39 eV, or 21% of r²SCAN+rVV10's value. RPBE, without dispersion, has the same sign as r²SCAN+rVV10.", "zero_point_term_to_add_eV": {"r²SCAN+rVV10": -0.09}}, {"quantity": "desorption energy of what leaves", "definition": "The energy of the products apart less that of the path's end. It includes the surface's relaxation afterwards, and no barrier to it was searched for.", "eV": {"r²SCAN+rVV10": -0.22, "CCSD(T) on a cluster": -0.25, "HSE06-D3(BJ)": -0.14, "rev-vdW-DF2": -0.25, "RPBE": -0.47, "ωB97M-V": -0.2}, "agreement": "The slab's 4 methods with dispersion agree on the sign, and span 0.11 eV, or 50% of r²SCAN+rVV10's value. RPBE, without dispersion, has the same sign as r²SCAN+rVV10.", "zero_point_term_to_add_eV": {"r²SCAN+rVV10": -0.1}}], "rate_constants": {"about": "log₁₀ of rates in s⁻¹ over one saddle at one site, by harmonic transition-state theory. Each takes its method's energies, and r²SCAN+rVV10's quantum vibrations of the atoms that the zero-point terms cover, with those under 50 cm⁻¹ raised to that. The spread is that of the methods with dispersion. It isn't the whole error, since tunnelling, other paths, anharmonic motion and the other atoms' entropy are left out. None is given where a barrier is too low for the theory, or from a molecule that the method binds by under 3kT. They haven't been checked against measurements, and aren't rates of growth or etching.", "tables": [{"of": "From the surface before the step over saddle 1.", "rates": [{"celsius": 400, "log10_per_second": {"r²SCAN+rVV10": -0.6, "CCSD(T) on a cluster": -1.8, "HSE06-D3(BJ)": -0.7, "rev-vdW-DF2": 0.2, "RPBE": 0.0, "ωB97M-V": -1.2}, "spread_in_decades": 2.0}, {"celsius": 600, "log10_per_second": {"r²SCAN+rVV10": 2.7, "CCSD(T) on a cluster": 1.8, "HSE06-D3(BJ)": 2.6, "rev-vdW-DF2": 3.3, "RPBE": 3.1, "ωB97M-V": 2.2}, "spread_in_decades": 1.5}, {"celsius": 800, "log10_per_second": {"r²SCAN+rVV10": 4.8, "CCSD(T) on a cluster": 4.0, "HSE06-D3(BJ)": 4.7, "rev-vdW-DF2": 5.3, "RPBE": 5.1, "ωB97M-V": 4.3}, "spread_in_decades": 1.3}, {"celsius": 1000, "log10_per_second": {"r²SCAN+rVV10": 6.2, "CCSD(T) on a cluster": 5.5, "HSE06-D3(BJ)": 6.1, "rev-vdW-DF2": 6.6, "RPBE": 6.4, "ωB97M-V": 5.8}, "spread_in_decades": 1.1}]}]}, "notes": ["HSE06-D3(BJ)'s values are less sure, since the program warned of saddle 2 (dispersion reference change)."], "states": {"about": "All of these are r²SCAN+rVV10's, unless a key names another method. An atom's number is its place in the cell, and a bonded neighbour is any atom within about 1.3 times the sum of the covalent radii, which at a saddle can be a mere contact. Energies count from the surface before the step, with any arriving gas far away. An imaginary wavenumber is from DFT's curvature along a direction that the optimiser's model gave, so its size is a lower limit. Stiff vibrations are the harmonic ones above 1300 cm⁻¹, of the atoms around the reacting bonds alone. Bader's charges are left out where their basins were doubtful, and on a slab with covalent bonds between like atoms, where their signs can mislead. Löwdin's are on another scale, and are too positive by the electrons that their orbitals miss, as their mean shows. A slab's gap and edges are those of the whole thin slab at its k-points, surface states and underside included, so they aren't the material's own. Those points omit Γ, so they can overstate even the slab's gap, and serve only to compare states. Where a molecule has no bound empty level, its LUMO is a state of its box. The dipole is the whole cell's, and is positive where its positive end is on top.", "in_order": [{"state": "the surface before the step", "is": "a minimum", "energy_eV": 0.0, "lengths_Å": {"H145–H161": 2.4, "Si11–H145": 1.49, "Si11–H161": 1.49}, "stiff_vibrations_per_cm": [2100, 2163, 2200], "bonded_neighbours_Å": {"Si11": "H161 1.49, H145 1.49, Si27 2.35, Si23 2.35", "H145": "Si11 1.49", "H161": "Si11 1.49"}, "loewdin_charges_e": {"Si11": 0.27, "H145": -0.07, "H161": -0.06, "mean of all atoms": 0.04}, "gap_eV": {"r²SCAN+rVV10": 1.99, "HSE06-D3(BJ)": 2.44}, "band_edges_from_the_vacuum_eV": {"r²SCAN+rVV10": {"highest_filled": -5.38, "lowest_empty": -3.39}, "HSE06-D3(BJ)": {"highest_filled": -5.63, "lowest_empty": -3.18}}, "dipole_e_Å": 0.21}, {"state": "the path's start", "is": "a minimum", "energy_eV": 0.0, "lengths_Å": {"H145–H161": 2.39, "Si11–H145": 1.49, "Si11–H161": 1.49}}, {"state": "saddle 1", "is": "a saddle", "energy_eV": 1.96, "lengths_Å": {"H145–H161": 1.02, "Si11–H145": 1.67, "Si11–H161": 1.58}, "angles_deg": {"Si11–H145–H161": 67, "Si11–H161–H145": 76}, "imaginary_wavenumber_per_cm": 646, "stiff_vibrations_per_cm": [1670, 1954, 2078], "bonded_neighbours_Å": {"Si11": "H161 1.58, H145 1.67, Si27 2.36, Si23 2.36", "H145": "Si11 1.67", "H161": "Si11 1.58"}, "loewdin_charges_e": {"Si11": -0.01, "H145": 0.1, "H161": 0.09, "mean of all atoms": 0.04}, "gap_eV": {"r²SCAN+rVV10": 1.98, "HSE06-D3(BJ)": 2.43}, "dipole_e_Å": 0.21}, {"state": "intermediate 1", "is": "a minimum", "energy_eV": 1.94, "lengths_Å": {"H145–H161": 0.88, "Si11–H145": 1.76, "Si11–H161": 1.66}}, {"state": "saddle 2", "is": "a saddle", "energy_eV": 1.95, "lengths_Å": {"H145–H161": 0.86, "Si11–H145": 1.79, "Si11–H161": 1.69}, "angles_deg": {"Si11–H145–H161": 69, "Si11–H161–H145": 83}, "imaginary_wavenumber_per_cm": 50, "stiff_vibrations_per_cm": [1421, 1987, 2695], "bonded_neighbours_Å": {"Si11": "H161 1.69, H145 1.79, Si27 2.40, Si23 2.40", "H145": "H161 0.86, Si11 1.79", "H161": "H145 0.86, Si11 1.69"}, "loewdin_charges_e": {"Si11": 0.01, "H145": 0.11, "H161": 0.11, "mean of all atoms": 0.04}, "gap_eV": {"r²SCAN+rVV10": 1.96, "HSE06-D3(BJ)": 2.41}, "dipole_e_Å": 0.2}, {"state": "the path's end", "is": "a minimum", "energy_eV": 1.84, "lengths_Å": {"H145–H161": 0.77, "Si11–H145": 2.43, "Si11–H161": 2.05}, "stiff_vibrations_per_cm": [1544, 3835], "bonded_neighbours_Å": {"Si11": "H162 1.75, Si27 2.41, Si23 2.41", "H145": "H161 0.77", "H161": "H145 0.77"}, "loewdin_charges_e": {"Si11": 0.02, "H145": 0.03, "H161": 0.06, "mean of all atoms": 0.04}, "gap_eV": {"r²SCAN+rVV10": 1.81, "HSE06-D3(BJ)": 2.23}, "dipole_e_Å": 0.19, "other_bonds_since_the_reactants": "Si11–H162 formed"}, {"state": "the surface after the step", "is": "a minimum", "stiff_vibrations_per_cm": [1497], "bonded_neighbours_Å": {"Si11": "H162 1.67, Si23 2.39, Si27 2.39"}, "loewdin_charges_e": {"Si11": 0.01, "mean of all atoms": 0.04}, "gap_eV": {"r²SCAN+rVV10": 1.63, "HSE06-D3(BJ)": 2.12}, "band_edges_from_the_vacuum_eV": {"r²SCAN+rVV10": {"highest_filled": -5.2, "lowest_empty": -3.57}, "HSE06-D3(BJ)": {"highest_filled": -5.42, "lowest_empty": -3.3}}, "dipole_e_Å": 0.15, "other_bonds_since_the_reactants": "Si11–H162 formed"}, {"state": "the leaving gas", "is": "a molecule of H₂", "lengths_Å": {"H145–H161": 0.74}, "stiff_vibrations_per_cm": [4430], "bonded_neighbours_Å": {"H145": "H161 0.74", "H161": "H145 0.74"}, "loewdin_charges_e": {"H145": 0.04, "H161": 0.04, "mean of all atoms": 0.04}, "homo_lumo_gap_eV": {"r²SCAN+rVV10": 10.91, "HSE06-D3(BJ)": 11.49}}]}, "structures": {"about": "Positions in Å of the reacting groups and the atoms that hold them, with the vacuum along +z. The slab is periodic in its plane, so two bonded atoms may be printed a cell apart. The minima and saddles are r²SCAN+rVV10's.", "the path's start": "Si11 7.56 7.69 15.10; Si23 7.75 5.76 13.78; Si27 7.75 9.62 13.78; H145 6.19 7.69 15.68; H161 8.51 7.69 16.24; H162 10.71 7.69 16.33", "saddle 1": "Si11 7.90 7.69 15.16; Si23 7.74 5.77 13.79; Si27 7.74 9.61 13.79; H145 6.25 7.69 14.99; H161 6.55 7.69 15.97; H162 10.65 7.69 16.30", "saddle 2": "Si11 7.84 7.69 15.28; Si23 7.75 5.80 13.80; Si27 7.75 9.57 13.80; H145 6.10 7.69 14.87; H161 6.22 7.69 15.73; H162 10.31 7.69 16.06", "the path's end": "Si11 7.99 7.69 15.35; Si23 7.79 5.83 13.83; Si27 7.79 9.54 13.83; H145 5.58 7.69 15.10; H161 5.98 7.69 15.76; H162 9.73 7.69 15.56"}, "notes_on_the_results": {"doubts": ["The products apart lie below the path's end, so the surface or the molecule has rearranged, and the desorption energy is no plain binding energy."]}, "run_times": ["relaxations with the learned potential PET-MAD and D3(BJ) (162 atoms): 46 s on 8 vCPUs (AMD EPYC).", "search for the step's paths with the learned potential PET-MAD and D3(BJ) (162 atoms): 1,736 s on 16 vCPUs (Intel Xeon).", "r²SCAN+rVV10 relaxation in our DFT code, with the learned potential PET-MAD choosing the steps, 2 runs (160 to 162 atoms): 49 to 80 s each on 16 vCPUs (AMD EPYC).", "r²SCAN+rVV10 single point in our DFT code, with a search for lower electronic states, 8 runs (160 to 162 atoms): 88 to 474 s each on 16 vCPUs (AMD EPYC).", "r²SCAN+rVV10 search for saddles and their ends in our DFT code, with the learned potential PET-MAD choosing the steps (162 atoms): 1,450 s on 16 vCPUs (AMD EPYC).", "r²SCAN+rVV10 relaxation of a molecule in our DFT code, with the learned potential PET-MAD choosing the steps (2 atoms): 14 s on 8 vCPUs (AMD EPYC).", "r²SCAN+rVV10 single point of a molecule in our DFT code, with a search for lower electronic states (2 atoms): 14 s on 8 vCPUs (AMD EPYC).", "rev-vdW-DF2 single point of a molecule in our DFT code, with a search for lower electronic states (2 atoms): 8 s on 8 vCPUs (AMD EPYC).", "RPBE single point of a molecule in our DFT code, with a search for lower electronic states (2 atoms): 8 s on 8 vCPUs (AMD EPYC).", "HSE06-D3(BJ) single point of a molecule in our DFT code, with a search for lower electronic states (2 atoms): 11 s on 8 vCPUs (AMD EPYC).", "ωB97M-V single point of a molecule in our DFT code, with a search for lower electronic states (2 atoms): 37 s on 8 vCPUs (AMD EPYC).", "rev-vdW-DF2 single point in our DFT code, with a search for lower electronic states (162 atoms): 70 s on 16 vCPUs (AMD EPYC).", "RPBE single point in our DFT code, with a search for lower electronic states (162 atoms): 59 s on 16 vCPUs (AMD EPYC).", "HSE06-D3(BJ) single point in our DFT code, with a search for lower electronic states (162 atoms): 21 s on one H200.", "ωB97M-V single point in our DFT code, with a search for lower electronic states (162 atoms): 72 s on one H200.", "rev-vdW-DF2 single points on 4 structures in our DFT code, with a search for lower electronic states (162 atoms): 268 s on 16 vCPUs (AMD EPYC).", "RPBE single points on 4 structures in our DFT code, with a search for lower electronic states (162 atoms): 255 s on 16 vCPUs (AMD EPYC).", "HSE06-D3(BJ) single points on 4 structures in our DFT code, with a search for lower electronic states (162 atoms): 90 s on one H200.", "ωB97M-V single points on 4 structures in our DFT code, with a search for lower electronic states (162 atoms): 317 s on one H200.", "r²SCAN+rVV10 force constants by finite differences in our DFT code, 5 runs (160 to 162 atoms): 294 to 1,080 s each on 16 vCPUs (AMD EPYC, Intel Xeon).", "r²SCAN+rVV10 force constants by finite differences in our DFT code (2 atoms): 18 s on 8 vCPUs (AMD EPYC).", "single points of a molecule or a capped cluster in HSE06-D3(BJ), ωB97M-V, r²SCAN+rVV10, in a triple-zeta basis, in our DFT code, 6 runs (2 to 16 atoms): 5 to 15 s each on 8 vCPUs (AMD EPYC).", "CCSD(T) of a molecule or a capped cluster in a triple-zeta basis, with MP2 in a quadruple-zeta one, in our DFT code, 6 runs (2 to 16 atoms): 5 to 94 s each on 8 vCPUs (AMD EPYC)."]}